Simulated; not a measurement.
{"formula": "HgCd4Se5", "space_group": "P3m1", "property": "point defect", "of": {"defect": "Se vacancy", "site": ["Se", "1b", "1/3", "2/3", 0.175]}, "method": {"name": "HSE06 supercell at one k-point, with the atoms held where r²SCAN+rVV10 left them after a search in PBEsol, and corrected for its size", "program": "VASP 6.6.1, with our DFT code for the band gap and the permittivities, and pydefect 0.10.1 for the correction", "known_error": "Seven anion vacancies' levels were 0.5 eV from measured ones on average."}, "notes": ["Only the nearest neighbours are listed, so longer bonds may be left out."], "caution": "Some of these results are doubtful; see the notes after them.", "structure": {"cell": {"a": 4.322, "c": 35.27}, "sites": [["Hg", "1a", 0, 0, 0], ["Hg", "1a", 0, 0, 0.2008], ["Cd", "1a", 0, 0, 0.4006], ["Cd", "1a", 0, 0, 0.6], ["Cd", "1a", 0, 0, 0.7995], ["Cd", "1b", "1/3", "2/3", 0.0998], ["Cd", "1b", "1/3", "2/3", 0.3008], ["Cd", "1b", "1/3", "2/3", 0.5003], ["Cd", "1b", "1/3", "2/3", 0.6997], ["Cd", "1b", "1/3", "2/3", 0.8991], ["Se", "1a", 0, 0, 0.0755], ["Se", "1a", 0, 0, 0.2763], ["Se", "1a", 0, 0, 0.4756], ["Se", "1a", 0, 0, 0.6751], ["Se", "1a", 0, 0, 0.8745], ["Se", "1b", "1/3", "2/3", 0.175], ["Se", "1b", "1/3", "2/3", 0.3759], ["Se", "1b", "1/3", "2/3", 0.5753], ["Se", "1b", "1/3", "2/3", 0.7748], ["Se", "1b", "1/3", "2/3", 0.9742]], "relaxed_in": "r²SCAN+rVV10", "starting_structure": "a calculated one from the Materials Project"}, "values": {"host_band_gap_eV": 0.94}, "ground_state": {"method": "r²SCAN+rVV10", "program": "our DFT code", "energy_above_hull_meV_per_atom": 7, "magnetic_order": "none"}, "notes_on_the_results": {"notes": ["Charges from +2 to 0 were calculated, in a supercell of 80 atoms whose images lie 8.6 Å apart. There, at one mean-value k-point, away from Γ, VASP relaxed ten defect structures with PBEsol, and then, with r²SCAN+rVV10, the best at each charge that the defect held. A relaxation stops, often at its first step in the second functional, once it is predicted to gain under 4 meV more in the first or 8 meV in the second, and that gain is counted. One that runs out of steps may have up to 50 meV left. The size correction (after Kumagai and Oba) uses a static permittivity taken as 11.3 to 11.4 by axis. In our DFT code's perturbation theory with r²SCAN a polar vibration is too near zero in frequency to fix the permittivity, and that vibration is taken as real and very soft. That functional gives this crystal a direct gap of only 0.50 eV, so the permittivity is a rough one, from a coarse k-mesh that avoids the points of high symmetry. Of three sites it is on the one that is lowest at a charge of +2, by 0.69 and 0.73 eV in PBEsol. Its other charges were started only there, and on another site its levels may differ. Of the ten sites that Se has, only three were calculated.", "VASP then ran HSE06 on three of the defect's structures and on the perfect cell, with the atoms held. Those are the states that were stable in r²SCAN or might become so, and the hybrid hasn't tested any other charge. The valence-band top is the perfect cell's highest level, moved by r²SCAN's step from its k-point to the true top, and the gap of 0.9 eV is HSE06's by our DFT code. These values leave out spin–orbit coupling, which narrows the ground state's gap by 0.10 eV.", "As the Fermi level rises through the gap, the defect's charge seems to go from +2 to 0. (+2/0) isn't settled: at a charge of +1, not every starting structure settled in the search for a distortion that traps its electron. Whatever that state's energy, the charges +2 and 0 cross 0.67 eV above the valence-band top and 0.27 eV below the conduction-band bottom. The charge of 0 may not be stable at all, since the state at a charge of +1 may lie lower. No negative state was found to be stable in the gap.", "Counting from the valence-band top, the study from r²SCAN+rVV10's energies, in the same gap, has (+2/0) at 0.37 eV.", "At a charge of +2, its nearest Cd (at first 2.65 Å away) moves about 0.9 Å outwards, and its 3 nearest Hg (at first 2.66 Å away) move about 0.5 Å outwards. At a charge of 0, one Hg atom nearby moves 1.5 Å towards the site, and then has 1 Cd at 2.83 Å and 3 Se at 3.12 to 3.32 Å.", "No run was made at a negative charge, since the search stops where PBEsol shows no level of the defect's own for more electrons, so such a state isn't ruled out. Not every starting structure settled in the search for a distortion that traps an electron at a charge of +2, so a lower state at a charge of +1 may have been missed.", "These further numbers aren't settled. By HSE06's own states, at +2, +1 and 0, (+2/+1) lies 0.20 eV inside the conduction band.", "The remaining notes are on the crystal's structure and ground state.", "The ground state's band edges weren't searched for again with spin–orbit coupling, so its gap with that may be too wide.", "In r²SCAN+rVV10, a gap as narrow as this crystal's is often half the real one, or less."]}, "run_times": {"this_property": ["Our DFT code, r²SCAN single point (20 atoms, 27 k-points): 30 s on 4 vCPUs (AMD EPYC).", "Our DFT code, r²SCAN single point (20 atoms, 144 k-points): 47 s on 16 vCPUs (Intel Xeon).", "Our DFT code, r²SCAN single point with band energies (20 atoms, 49 k-points, bands at 46 k-points): 37 s on 16 vCPUs (AMD EPYC).", "Our DFT code, r²SCAN single point with band energies (20 atoms, 49 k-points, bands at 3 k-points): 42 s on 4 vCPUs (AMD EPYC).", "Our DFT code, HSE06 single point (20 atoms, 49 k-points): 3.4 min on 32 vCPUs (Intel Xeon).", "Our DFT code, r²SCAN single point with band energies (20 atoms, 49 k-points, bands at 4 k-points): 27 s on 4 vCPUs (AMD EPYC).", "Our DFT code, r²SCAN DFPT permittivity and Born charges with their ground state (20 atoms, 25 k-points): 98 s on one H100 GPU.", "Our DFT code, r²SCAN DFPT Γ-point phonons with their ground state (20 atoms, 25 k-points): 97 min on 16 vCPUs (AMD EPYC).", "pydefect, finite-size charge corrections, 18 runs: 2 to 4 s each on 4 vCPUs, summing to 44 s.", "Its runs, timed or not, include those on the perfect crystal, and the semilocal search for the defect's structures."]}}